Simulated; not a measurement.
{"what": "the F 1s, Si 2p and O 1s XPS lines at a defect", "defect": "a dangling bond on Si, backed by two Si and one Ge", "passivant": "F", "place": "0.6 Å into the Si₀.₅Ge₀.₅ from interface 1, the upper (001) face of Si₀.₅Ge₀.₅ under SiO₂", "stack": "HfO₂/SiO₂ on Si₀.₅Ge₀.₅(001)", "series": ["XPS lines: F on the dangling bonds in a stack of HfO₂/SiO₂ on Si₀.₅Ge₀.₅(001)"], "model": "The clean cell has 289 atoms and is 10.9 × 10.9 Å in the plane. It repeats 16 Å of Si₀.₅Ge₀.₅, 6 Å of amorphous SiO₂, 10 Å of amorphous HfO₂ and 6 Å of amorphous SiO₂, with no vacuum. The cell is a periodic stack of 16 Å of Si₀.₅Ge₀.₅(001), at Si's r²SCAN lattice in the plane, and 10 Å of amorphous HfO₂, of about 9.5 g/cm³, with 6 Å of amorphous SiO₂ between them on each side. The alloy is ordered, and its outermost plane on each face is all Si. The channel's two faces have 24 Si–O and 4 Si–H bonds, and 2 Si–Si between their own atoms. The film has just enough oxygen to close every shell. The learned potentials NEP89 and PET-MAD melted the film and cooled it over about 160 ps, with restraints that kept the faces' chosen bonds, the layers and a small dipole, and kept it from crystallising. It was chosen from several such quenches for a clean gap and a weak field in the channel, in r²SCAN, as HfO₂/SiO₂ on Si(001), whose elements were then changed. r²SCAN made and undid 12 defects in it, to let it settle, and relaxed its atoms and its period. A real interface has many local structures, and this is only one model.", "method": "XPS binding energies by ΔSCF in VASP 6.6.1, with plane waves to 420 eV and PAW potentials, in the screened hybrid HSE06, the meta-GGA r²SCAN and the GGA PBEsol, each self-consistent. A binding energy is the total energy with one core electron taken from one atom, less the ground state's, with the atoms held. The valence electrons relax about the hole. The hole is spherical and has no spin, and the other core electrons are frozen, so there are no multiplets, spin–orbit splittings, satellites or widths. The structures were relaxed beforehand in our DFT code's HSE06. The runs have the one k-point (¼, ¼, ¼). The electron leaves the cell, and the hole's periodic images are removed by this study's own solution of Komsa and Pasquarello's model, with the layers' calculated optical permittivities. That leaves a lone hole at its nearest interface, with the thick layer on each side going on for ever, and with any layer of under 8.5 Å between them as it is. No layer has free carriers. The defect has the lowest form that a search found near its site, from starts that were built by rule or proposed by learned potentials. It's named as it was built, and its bonds show what it became. Only a few of the added and near atoms have a hole. Most near ones were picked for a bond to an added atom or for the largest change of their potential in our DFT code, so they aren't typical. Each charge has the spin that a search for lower electronic states found in our DFT code, and keeps it with the hole. Of the charges that stayed at the defect, those given are up to three that HSE06 has lowest as the Fermi level crosses the gap of Si₀.₅Ge₀.₅, with the one at its top, and the neutral one of a bare O vacancy. None under −4 was tried, and those over +4 only for some impurities and added protons. The defect's own images are removed by that model too, with static permittivities, and its cell is lined up with the clean stack at the far atoms. The PAW files are F, Ge_d_GW, H, Hf_sv_GW, O and Si_GW. VASP's warning from BRMIX comes once, as a charged cell's run starts from neutral atoms' densities, and is harmless there. Where mixing didn't settle, a run went on by direct minimisation, and any error from FEXCP is that first try's.", "known_errors": "Against measurements, this study's HSE06 values (r²SCAN's at metals) were off on average by 0.32 eV (28.4%) in 55 shifts of atoms at interfaces or defects (with the right sign in 50 of the 51 of 0.3 eV or more), 0.33 eV (12.1%) in 16 shifts between layers (with the right sign in 16 of the 16 of 0.3 eV or more) and 0.42 eV (42% of a typical shift of 1 eV) in 38 lines counted from another element's or from a metal's Fermi level. Our marks are 25% with nine right signs in ten for each of the first two groups, and 0.5 eV for the third. By those, the first misses. Without GeO₂'s values, whose miss led us to change Ge's PAW file, the first group was 0.29 eV (26.6%) off, and the first misses. 49 more measured values have no calculated one. A measured peak's assignment to a bonding is itself often inferred, and some were measured on another shell, as Ga's and Ge's 3d. Of the shifts in the first two groups, Si's 36 were 0.20 eV (10.8%) off; O's 12 were 0.50 eV (32.1%) off. As a test of the frozen core, HSE06's shifts between gas molecules were set against all-electron ΔSCF in PySCF: F 1s was, on average over 9 shifts, 0.05 eV (3%) off, mostly too large; Si 2p was, on average over 5 shifts, 0.26 eV (12%) too large; O 1s was, on average over 15 shifts, 0.02 eV (1%) off. In r²SCAN, a cell of twice the area moved six shifts in three clean stacks by up to 0.04 eV (4% of a shift of 1 eV), and a 4 × 4 mesh of k-points by up to 0.01. A shift between two layers includes this model's interface dipole. Its error can only be judged from the band offsets, which have the functional's own error too. In our DFT code's HSE06 its barrier for holes from amorphous HfO₂ into amorphous SiO₂, as a mean over its interfaces, is 0.54 eV (53%) under the median of 2 laboratories' measurements. Over this study's defects the size checks average 0.02, 0.03 and 0.07 eV at charges 0, ±1 and ±2 (about 9, 3 and 6% of the initial-state changes), though far-reaching forms have none. At ±3 and ±4, where few have one, the correction for the defect's images averages 0.4 eV (25%). No higher charge has one, so those are the least sure. ", "notes": ["No value is given where the far atoms' levels don't move as a lone hole would move them, so that its images can't be removed. That is so in HSE06 for O270 in the clean stack.", "A hole and its periodic images can pull an empty level under the filled ones, and the lowest state then has electrons in that level, which sudden photoemission need not put there. Where that happened or was likely, or the run didn't settle, the value is instead that of the state which direct minimisation reaches from the ground state's orbitals, with no empty bands, of which VASP warns. That is so in r²SCAN and PBEsol for O270 in the clean stack, O247 in the clean stack and O142 in the clean stack."], "conventions": "A shift is positive where the binding energy is higher, and counts from a layer's mean line in the clean stack: Si 2p from that of the Si₀.₅Ge₀.₅ and O 1s from that of the amorphous SiO₂ between interfaces 1 and 2. A mean line is that of the layer's regular inner atoms, with their mean initial state and the mean screening of up to three of them. A shift's initial-state part is that of the core's Kohn–Sham level in the ground state, and its final-state part is the rest, which comes from how the hole is screened. Each binding energy is calculated as a difference from the same line in a gas, and put on an absolute scale by the measured F 1s at 694.23 eV in HF (as given in Huang, J. Chem. Theory Comput., 20, 7990, 2024), Si 2p at 107.3 eV in SiH₄ (as given in Ozaki, arXiv:1607.05544, 2016) and O 1s at 539.9 eV in H₂O (as given in Huang, J. Chem. Theory Comput., 20, 7990, 2024). A shift uses no measured value. The valence edge of Si₀.₅Ge₀.₅ is its bulk's, at the layer's middle in the clean stack, in each functional's own bands, and a crystal's includes spin–orbit coupling. Its distance from this cell's last filled level is our DFT code's, with r²SCAN's for PBEsol. A measurement from the Fermi level is higher by that level's height over the edge. An IAO charge is an atom's charge in our DFT code's intrinsic atomic orbitals, in HSE06, without the hole. Atoms keep their numbers in the clean stack. A depth counts from the plane that divides two layers, which an interface's own atoms can lie on either side of. Interface 1 is the upper (001) face of Si₀.₅Ge₀.₅ under SiO₂. Interface 2 is the first interface of SiO₂ with HfO₂. Interface 3 is the second interface of SiO₂ with HfO₂. Interface 4 is the lower (001) face of Si₀.₅Ge₀.₅ under SiO₂. Added atoms follow the last. A change is an atom's binding energy with the defect, less its own in the clean stack. Places in Å count from the defect's centre, with z across the layers.", "mean_lines_of_the_clean_stack": [{"line": "Si 2p", "layer": "Si₀.₅Ge₀.₅", "inner_atoms": 32, "of_which_a_hole_counts_in_the_mean": 1, "shift_eV": "the zero", "Si 2p binding energy from the valence edge of Si₀.₅Ge₀.₅, eV": {"HSE06": 99.69, "r²SCAN": 99.8, "PBEsol": 100.09}, "standard_deviation_of_their_initial_state_shifts_in_PBEsol_eV": 0.07, "slope_of_the_layer's_initial_state_shifts_along_z_in_PBEsol_eV_per_nm": 0.03, "part of the line that is screening by the other layers, in the continuum model, eV": 0.02}, {"line": "Si 2p", "layer": "amorphous SiO₂ between interfaces 1 and 2", "inner_atoms": 9, "of_which_a_hole_counts_in_the_mean": 3, "shift_eV": {"HSE06": 3.7, "r²SCAN": 3.79, "PBEsol": 3.4}, "Si 2p binding energy from the valence edge of Si₀.₅Ge₀.₅, eV": {"HSE06": 103.39, "r²SCAN": 103.59, "PBEsol": 103.49}, "standard_deviation_of_their_initial_state_shifts_in_PBEsol_eV": 0.22, "slope_of_the_layer's_initial_state_shifts_along_z_in_PBEsol_eV_per_nm": -0.36, "part of the line that is screening by the other layers, in the continuum model, eV": -0.56}, {"line": "O 1s", "layer": "amorphous SiO₂ between interfaces 1 and 2", "inner_atoms": 14, "of_which_a_hole_counts_in_the_mean": 3, "shift_eV": "the zero", "O 1s binding energy from the valence edge of Si₀.₅Ge₀.₅, eV": {"HSE06": 532.53, "r²SCAN": 532.81, "PBEsol": 532.93}, "standard_deviation_of_their_initial_state_shifts_in_PBEsol_eV": 0.16, "slope_of_the_layer's_initial_state_shifts_along_z_in_PBEsol_eV_per_nm": -0.36, "part of the line that is screening by the other layers, in the continuum model, eV": -0.55}, {"line": "O 1s", "layer": "amorphous HfO₂", "inner_atoms": 27, "of_which_a_hole_counts_in_the_mean": 2, "shift_eV": {"HSE06": -1.42, "r²SCAN": -1.46, "PBEsol": -1.39}, "O 1s binding energy from the valence edge of Si₀.₅Ge₀.₅, eV": {"HSE06": 531.11, "r²SCAN": 531.35, "PBEsol": 531.54}, "standard_deviation_of_their_initial_state_shifts_in_PBEsol_eV": 0.23, "slope_of_the_layer's_initial_state_shifts_along_z_in_PBEsol_eV_per_nm": 0.02, "part of the line that is screening by the other layers, in the continuum model, eV": 0.01}, {"line": "Si 2p", "layer": "amorphous SiO₂ between interfaces 3 and 4", "inner_atoms": 8, "of_which_a_hole_counts_in_the_mean": 3, "shift_eV": {"HSE06": 3.88, "r²SCAN": 3.96, "PBEsol": 3.54}, "Si 2p binding energy from the valence edge of Si₀.₅Ge₀.₅, eV": {"HSE06": 103.57, "r²SCAN": 103.76, "PBEsol": 103.63}, "standard_deviation_of_their_initial_state_shifts_in_PBEsol_eV": 0.54, "slope_of_the_layer's_initial_state_shifts_along_z_in_PBEsol_eV_per_nm": -0.12, "part of the line that is screening by the other layers, in the continuum model, eV": -0.57}, {"line": "O 1s", "layer": "amorphous SiO₂ between interfaces 3 and 4", "inner_atoms": 16, "of_which_a_hole_counts_in_the_mean": 3, "shift_eV": {"HSE06": -0.02, "r²SCAN": -0.03, "PBEsol": -0.04}, "O 1s binding energy from the valence edge of Si₀.₅Ge₀.₅, eV": {"HSE06": 532.51, "r²SCAN": 532.78, "PBEsol": 532.89}, "standard_deviation_of_their_initial_state_shifts_in_PBEsol_eV": 0.33, "slope_of_the_layer's_initial_state_shifts_along_z_in_PBEsol_eV_per_nm": -0.12, "part of the line that is screening by the other layers, in the continuum model, eV": -0.56}], "the_same_atoms_in_the_clean_stack": [{"atom": "Si93", "place": "0.5 Å into the Si₀.₅Ge₀.₅ from interface 1", "bonds_angstrom": {"H104": 1.491, "Si82": 2.367, "Ge87": 2.413, "Si92": 2.429}, "iao_charge": 0.09, "Si 2p shift, eV": {"HSE06": 0.19, "r²SCAN": 0.2, "PBEsol": 0.12}, "parts_of_PBEsol's_shift_eV": {"initial_state": -0.1, "final_state": 0.22}}, {"atom": "O289", "place": "3.0 Å into the amorphous SiO₂ from interface 2", "bonds_angstrom": {"Si251": 1.599, "Si138": 1.603}, "bond_angles_degrees": [157], "iao_charge": -0.92, "O 1s shift, eV": {"HSE06": -0.07, "r²SCAN": -0.07, "PBEsol": -0.06}, "parts_of_PBEsol's_shift_eV": {"initial_state": -0.18, "final_state": 0.12}}], "with_the_defect": [{"charge": "0", "net_spin_moment_mu_B": 0, "Fermi levels at which our DFT code's HSE06 has it lowest of the charges that stayed at the defect, in eV over the valence edge of Si₀.₅Ge₀.₅ where that layer comes nearest, in a gap of 0.74 eV": [0.0, 0.74], "place": "0.2 Å into the amorphous SiO₂ from interface 1", "new_bonds_angstrom": {"Si93–F290": 1.61}, "atoms_with_a_hole": [{"atom": "F290", "which": "added", "place": "1.0 Å into the amorphous SiO₂ from interface 1", "bonds_angstrom": {"Si93": 1.61}, "iao_charge": -0.54, "F 1s binding energy from the valence edge of Si₀.₅Ge₀.₅, eV": {"HSE06": 685.44, "r²SCAN": 685.75, "PBEsol": 685.8}}, {"atom": "Si93", "which": "bonded to the added F", "place": "0.5 Å into the Si₀.₅Ge₀.₅ from interface 1", "bonds_angstrom": {"F290": 1.61, "Si82": 2.369, "Ge87": 2.41, "Si92": 2.438}, "iao_charge": 0.64, "Si 2p shift, eV": {"HSE06": 1.2, "r²SCAN": 1.18, "PBEsol": 1.03}, "parts_of_PBEsol's_shift_eV": {"initial_state": 0.69, "final_state": 0.34}, "change_eV": {"HSE06": 1.01, "r²SCAN": 0.99, "PBEsol": 0.91}, "parts_of_PBEsol's_change_eV": {"initial_state": 0.8, "final_state": 0.11}}, {"atom": "O289", "which": "4.2 Å from the defect's centre", "place": "3.0 Å into the amorphous SiO₂ from interface 2", "bonds_angstrom": {"Si251": 1.597, "Si138": 1.602}, "bond_angles_degrees": [158], "iao_charge": -0.92, "O 1s shift, eV": {"HSE06": -0.12, "r²SCAN": -0.11, "PBEsol": -0.1}, "parts_of_PBEsol's_shift_eV": {"initial_state": -0.24, "final_state": 0.14}, "change_eV": {"HSE06": -0.05, "r²SCAN": -0.04, "PBEsol": -0.04}, "parts_of_PBEsol's_change_eV": {"initial_state": -0.06, "final_state": 0.02}}], "near_atoms_angstrom": {"Si93": [-0.12, -0.26, -0.75], "F290": [0.12, 0.26, 0.75], "Si82": [-0.92, 1.52, -2.1], "Si92": [-1.91, -1.91, -0.72], "Ge87": [1.88, -1.16, -1.75], "O103": [-2.66, -1.99, 0.77], "Si90": [-2.53, 2.71, -0.87], "O105": [3.0, 2.42, 0.59], "O101": [-2.08, 3.5, 0.48], "Ge79": [0.49, -2.5, -3.31], "O120": [-2.49, 2.09, 2.65], "O289": [2.34, 1.71, 3.06], "Si74": [-2.25, 0.29, -3.6], "O214": [-3.18, -0.43, 2.81], "Ge83": [-3.55, -1.08, -2.2], "Ge84": [-0.96, -3.82, -1.86], "O201": [1.53, -0.61, 4.08], "O220": [1.34, 3.76, 2.02], "Si251": [2.72, 2.93, 2.1]}, "PBEsol's initial-state changes of the near atoms' lines, with no hole, eV": {"Si93 2p": 0.8, "Si82 2p": -0.03, "Si92 2p": -0.02, "Ge87 2p": -0.01, "O103 1s": 0.01, "Si90 2p": 0.03, "O105 1s": -0.02, "O101 1s": 0.0, "Ge79 2p": 0.04, "O120 1s": -0.04, "O289 1s": -0.06, "Si74 2p": 0.03, "O214 1s": -0.02, "Ge83 2p": 0.02, "Ge84 2p": 0.01, "O201 1s": -0.05, "O220 1s": -0.03, "Si251 2p": -0.04}}], "agreement_of_the_functionals_on_the_changes": {"margin": 0.1, "all methods": {"on_each_atom's_sign": {"agree": 1, "disagree": 0, "too_close_to_tell": 1}, "on_each_pair's_order": {"agree": 1, "disagree": 0}}, "r²SCAN against HSE06": {"on_each_atom's_sign": {"agree": 1, "disagree": 0, "too_close_to_tell": 1}, "on_each_pair's_order": {"agree": 1, "disagree": 0}, "mean_difference": -0.005, "mean_absolute_difference_as_percent_of_the_mean_size": 2.8, "mean_absolute_difference_in_changes_between_atoms_as_percent_of_their_mean_size": 2.8}, "PBEsol against HSE06": {"on_each_atom's_sign": {"agree": 1, "disagree": 0, "too_close_to_tell": 1}, "on_each_pair's_order": {"agree": 1, "disagree": 0}, "mean_difference": -0.045, "mean_absolute_difference_as_percent_of_the_mean_size": 10.4, "mean_absolute_difference_in_changes_between_atoms_as_percent_of_their_mean_size": 10.4}}, "median minutes for one hole on 32 CPUs, with each functional starting from the last one's orbitals": {"PBEsol": 15.2, "r²SCAN": 11.8, "HSE06": 86.7}, "run_times": ["single points of the ground state in VASP, in PBEsol, then r²SCAN, then HSE06, 2 runs (289 atoms): 10,082 to 10,583 s each on 32 vCPUs (AMD EPYC).", "single points with a core hole in VASP, in PBEsol, then r²SCAN, then HSE06, 20 runs (289 atoms): 4,735 to 29,966 s each on 32 vCPUs (AMD EPYC, Intel Xeon).", "single points with a core hole and no empty bands in VASP, from PBEsol's ground state, in PBEsol, then r²SCAN, 3 runs (289 atoms): 1,320 to 2,032 s each on 32 vCPUs (AMD EPYC)."]}